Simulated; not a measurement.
{"formula": "Mo3Se2S4", "space_group": "P-6m2", "property": "dielectric response", "method": {"name": "r²SCAN perturbation theory for the field, and r²SCAN+rVV10 finite displacements for the vibrations, at 0 K", "program": "dft", "known_error": "In our tests against measurements, in r²SCAN, electronic permittivities over 5, in transition metals' compounds, were typically 16% too high (12 crystals), and static ones under 20 in those compounds were 13% off (10, mostly measured at room temperature)."}, "notes": ["In our tests on crystals that have gaps under 1.5 eV and no Pb or Bi, the electronic permittivity was up to 40% off.", "The indices and the reflectance, at normal incidence, hold well below the gap and above the vibrations, and the polarisability is by Clausius and Mossotti's relation. A single permittivity is a mean over directions, and the single index and the reflectance follow from the mean electronic permittivity. The principal indices are listed lowest first, and the birefringence is their spread.", "Tensors have x along a and y in the plane of a and b, and a Born tensor is that of the atom at its site's listed position, with a row for each direction of the field. An element's sites are numbered in the structure's order.", "The listed frequencies are harmonic, at Γ and transverse, with each degenerate set given once. Stability away from Γ wasn't calculated."], "caution": "Some of these results are doubtful; see the notes after them.", "structure": {"cell": {"a": 3.214, "c": 19.584}, "sites": [["Mo", "1a", 0, 0, 0], ["Mo", "2h", "1/3", "2/3", 0.3269], ["Se", "2h", "1/3", "2/3", 0.0863], ["S", "2g", 0, 0, 0.2481], ["S", "2g", 0, 0, 0.4057]], "relaxed_in": "r²SCAN+rVV10", "starting_structure": "a calculated one from the Alexandria database"}, "values": {"static_permittivity": 11.8, "electronic_permittivity": 11.6, "ionic_permittivity": 0.16, "refractive_index": 3.41, "principal_refractive_indices": [2.309, 3.846, 3.846], "birefringence": 1.537, "reflectance_below_the_gap": 0.299, "electronic_polarisability_Å3_per_formula_unit": 32.6, "static_permittivity_tensor": [[15.0, 0, 0], [0, 15.0, 0], [0, 0, 5.36]], "electronic_permittivity_tensor": [[14.8, 0, 0], [0, 14.8, 0], [0, 0, 5.33]], "born_charges_e": [{"site": "Mo1", "mean": -1.33, "tensor": [[-1.73, 0, 0], [0, -1.73, 0], [0, 0, -0.54]]}, {"site": "Mo2", "mean": -0.69, "tensor": [[-0.81, 0, 0], [0, -0.81, 0], [0, 0, -0.44]]}, {"site": "Se", "mean": 0.66, "tensor": [[0.86, 0, 0], [0, 0.86, 0], [0, 0, 0.24]]}, {"site": "S1", "mean": 0.36, "tensor": [[0.41, 0, 0], [0, 0.41, 0], [0, 0, 0.27]]}, {"site": "S2", "mean": 0.34, "tensor": [[0.41, 0, 0], [0, 0.41, 0], [0, 0, 0.19]]}], "infrared_active_frequencies_cm-1": [24, 41, 281, 294, 361, 377, 409, 464], "permittivity_that_each_adds": [0.0, 0.0, 0.0, 0.11, 0.0, 0.05, 0.0, 0.0], "other_optical_frequencies_cm-1": [6, 41, 172, 248, 280, 377, 411, 466], "highest_polar_longitudinal_frequency_cm-1": 465}, "ground_state": {"method": "r²SCAN+rVV10", "program": "dft", "energy_above_hull_meV_per_atom": 20, "magnetic_order": "none"}, "notes_on_the_results": {"notes": ["The least direct gap is only 0.94 eV in r²SCAN+rVV10, whose gaps are usually too narrow, so the electronic permittivity and the figures that grow with it may be too large. In our tests r²SCAN's ε∞ was 7% above measurement in GaAs, but 29% in Cu₂O, whose band edge has d states.", "Of the 0.16 that the ions add to the mean permittivity, 0.11 comes from the vibration at 294 cm⁻¹ (kinetic energy 62% Mo and 38% Se) and 0.05 from that at 377 cm⁻¹ (60% S and 40% Mo). The polar vibrations' mean frequency, weighted by what each adds and taken over inverse squares, is 316 cm⁻¹. That leaves out those under 294 cm⁻¹, which together add under 0.01.", "The lowest optical vibration's kinetic energy is 60% Mo and 40% S, and the highest one's 61% S and 39% Mo.", "The lowest frequency is too near zero to tell whether the crystal would distort, since for such a vibration a real one under 20 cm⁻¹ can't be told from an imaginary one.", "In this method a strain lowers the structure's energy, so it is mechanically unstable, and these values are for it undistorted.", "The remaining notes are on the crystal's structure and ground state.", "At its size, the gap in r²SCAN+rVV10 is typically 20 to 40% too narrow, by our tests, and can be under half the real one."]}, "run_times": {"this_property": ["r²SCAN+rVV10 finite-difference Γ-point phonons with their ground state (9 atoms, 200 k-points): 37 s on 16 vCPUs (AMD EPYC).", "r²SCAN DFPT permittivity and Born charges with their ground state (9 atoms, 200 k-points, further k-points of its own for the field's response): 17 s on 16 vCPUs (AMD EPYC).", "Together these used 14 vCPU-minutes."]}}